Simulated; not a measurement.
{"formula": "CsTiI3", "space_group": "C2/c", "property": "electric field gradients and quadrupole couplings", "method": {"name": "r²SCAN+U+rVV10 (U = 1.4 eV on Ti)", "program": "dft", "known_error": "In our tests on 74 crystals, none a known magnet or with a U, 83 quadrupole couplings lay typically 10% from the measured ones, but small ones can be far off, and in four salts with nearly degenerate d orbitals Fe's Mössbauer splittings were mostly 1.6 to 3 times too large."}, "notes": ["The gradients are for atoms at rest. Vzz is the tensor's principal value of largest size. A coupling is the size of eQVzz/h, for the isotope's tabulated quadrupole moment Q (Stone, IAEA, INDC(NDS)-0833, 2021). A site's number counts its element's sites in the structure's order.", "Spin–orbit coupling is left out, which can move the gradients at and beside I. In our tests it moved some heavy elements' by next to nothing, and Bi's in Bi₂Se₃ by over half.", "The gradients are those of the magnetic state, whose order, uneven filling of the orbitals or slight distortion can give a site a gradient or an asymmetry that the structure's symmetry forbids. Where it makes a site's atoms differ, the largest is given. An NQR line leaves out the hyperfine field of that order, which would split it.", "The remaining notes are on the crystal's structure and ground state.", "In our tests on five chlorides and bromides, the gap in r²SCAN with a U was up to 1.5 eV too narrow.", "r²SCAN+U+rVV10 can choose the wrong magnetic order, or give one to a crystal that really has none.", "With a U, an order of the d orbitals can distort a crystal far more than it really does."], "caution": "Some of these results are doubtful; see the notes after them.", "values": {"sites": {"Cs": {"Vzz_1e21_V_per_m2": 1.96, "asymmetry": 0.11, "isotope": "133Cs", "quadrupole_coupling_size_MHz": 0.163, "highest_NQR_line_MHz": 0.035}, "Ti": {"Vzz_1e21_V_per_m2": 4.24, "asymmetry": 0.71, "isotope": "49Ti", "quadrupole_coupling_size_MHz": 25.3, "highest_NQR_line_MHz": 5.14}, "I1": {"Vzz_1e21_V_per_m2": -13.1, "asymmetry": 0.88, "Vzz_axis": "at 88° to its shortest bond (to Ti)", "isotope": "127I", "quadrupole_coupling_size_MHz": 218, "highest_NQR_line_MHz": 58.9}, "I2": {"Vzz_1e21_V_per_m2": -15.0, "asymmetry": 0.78, "Vzz_axis": "at 89° to its shortest bond (to Ti)", "isotope": "127I", "quadrupole_coupling_size_MHz": 249, "highest_NQR_line_MHz": 68.3}}}, "structure": {"cell": {"a": 8.196, "b": 14.181, "c": 6.854, "beta": 90.82}, "sites": [["Cs", "4e", 0, 0.3337, 0.25], ["Ti", "4a", 0, 0, 0], ["I", "4e", 0, 0.833, 0.25], ["I", "8f", 0.2499, 0.4158, 0.744]], "relaxed_in": "r²SCAN+U+rVV10 (U = 1.4 eV on Ti)", "starting_structure": "a calculated one from the Materials Project"}, "ground_state": {"method": "r²SCAN+U+rVV10", "program": "dft", "energy_above_hull_meV_per_atom": 0, "magnetic_order": "antiferromagnetic"}, "notes_on_the_results": {"notes": ["By Löwdin's projections, I1's p orbital along the axis of Vzz holds 1.85 electrons, and the two across it 1.78 each on average; I2's p orbital along the axis of Vzz holds 1.86 electrons, and the two across it 1.78 each on average. These counts move charge from anions to cations, so they compare only between sites with like neighbours, and to about 0.03 electron. In our tests an imbalance of under 0.2 electron followed the gradient poorly.", "Where the asymmetry is near 1, Vzz's sign and axis say little.", "The remaining notes are on the crystal's structure and ground state.", "The crystal's relaxation began in space group P6_3/mmc with 10 atoms in the primitive cell, and didn't keep that symmetry.", "The electrons with a U may settle in several states, and this is the lowest that a search found in this cell."]}, "run_times": {"this_property": ["r²SCAN+U+rVV10 single point with electric field gradients (20 atoms, 72 k-points, spin-polarised): 89 s on 16 vCPUs (AMD EPYC).", "r²SCAN+U+rVV10 single point (20 atoms, 72 k-points, spin-polarised): 2.0 min on 16 vCPUs (AMD EPYC).", "Together these used 57 vCPU-minutes."]}}